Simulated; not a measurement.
{"defect": "interstitial O", "place": "0.7 Å into the amorphous SiO₂ from interface 1, the Si face, (0001), of 4H-SiC under SiO₂", "stack": "SiO₂ on the polar faces of 4H-SiC", "series": ["interstitial O in a stack of SiO₂ on the polar faces of 4H-SiC, by its depth at interface 1, the Si face, (0001), of 4H-SiC under SiO₂"], "model": "The clean cell has 282 atoms and is 11.1 × 11.1 Å in the plane. It repeats 15 Å of 4H-SiC and 11 Å of amorphous SiO₂, with no vacuum. In the plane the 4H-SiC has r²SCAN's lattice constant (a = 3.078 Å). The film is one small, fully bonded network of about 2.2 g/cm³, which stands in for the glass. Interface 1 has 11 Si–O bonds to the film, with one C adatom on three Si. Interface 2 has eight C–Si and three C–O bonds to the film. The cell is one of 48 networks that were annealed by switching bonds under a model of springs, with eight H atoms on chosen sorts of site. The learned potential PET-MAD relaxed the lowest, and r²SCAN chose among eight for a low energy, a clean gap, a small field in the channel and a usual density. The cell was aged until 47 anneals and pushes with PET-MAD proposed nothing that r²SCAN put 0.01 eV lower. r²SCAN then relaxed its atoms and its period. A real interface has many local structures, and this is only one.", "method": "Plane-wave PAW DFT in our DFT code, with waves that fade out about a cutoff of 510 eV and end at 561, the one k-point (¼, ¼, ¼) and 0.01 eV of Gaussian smearing. The meta-GGA r²SCAN and the screened hybrid HSE06 each relaxed all the atoms, at a fixed lattice. The learned potential PET-MAD, which knows no charge, relaxed 76 starts near this site and proposed 16 forms. Rough neutral single points, and then the relaxed states' orbitals, suggested which charges could be stable with the Fermi level between about -1.6 and 4.7 eV on HSE06's scale below. No charge past ±4 was tried, nor past ±2 in a cell that differs from the clean one only by an O atom or an added H. r²SCAN relaxed the likeliest forms, and some that were built by rule, with the charge +2, +1, 0, −1 or −2. In each charge that it held, it also relaxed any new form among the lowest two that another learned potential found from those forms and 32 or more distortions. That search had two rounds, whose starts and forms are counted together, repeats included. The second had more and other distortions, and handed up to twice as many forms to r²SCAN. HSE06 relaxed the lowest of them and further starts, with the charge +2, +1, 0, −1 or −2. Each charge's lowest state was then solved again, in every functional, with a free spin and a search for lower electronic states. A charge counts only if it stays at the defect. Its periodic images are removed by this study's own solution of Komsa and Pasquarello's model, with a Gaussian charge and a fitted dipole between layers of calculated permittivity, lined up at the far atoms. As a check, HSE06 relaxed each state again in a cell of twice the area, without that search. A layer's band edges are calculated apart, in the same functional on a k-mesh, and lined up by the potential at its inner atoms. They are the bulk material's, and lack a thin layer's confinement, though a monolayer's are those of the lone sheet. A crystal's have r²SCAN's shift from spin–orbit coupling, which nothing else has, and a glass's lie in the tails of its bands. No energy has vibrations or temperature.", "known_errors": "Against 10 measured levels of dangling bonds at Si and SiC under SiO₂, HSE06 was 0.58 eV off on average (28% of the gap). That failed our check, as it did no better between like cases than predicting no change. On Si its +1/0 levels were on average 0.31 eV too low (28%), and its 0/−1 levels 0.13 eV too high (12%). On SiC those of a C adatom over a second-layer C, which may not be the measured centre, were 2.01 eV too high (62%). On the hollow site, which was tried afterwards, its +1/0 level was 0.43 eV too low (13%), and its 0/−1 level 0.92 eV too high (28%). Against 46 measured levels of main-group defects in bulk crystals, placed in the middle of such stacks' channels, HSE06 gave a value for 43, and was 0.13 eV off on average (7% of the gap). That missed our marks, but beat predicting no change between like cases. Against 24 measured levels of transition metals placed likewise, HSE06 was 0.18 eV off on average (13% of the gap). That passed our check. Against 9 measured levels in insulators, which are less surely assigned, HSE06 gave a value for 7, and was 0.54 eV off on average (8% of the insulator's calculated gap), mostly too low. That missed our marks, but beat predicting no change between like cases. Against 36 measured valence offsets at insulators, HSE06 was 0.73 eV off on average (36% of their size), mostly too low. That missed our marks, but beat predicting no change between like cases. HSE06's isotropic hyperfine couplings were a median of 22% from 9 measured ones. That missed our marks, but beat predicting no change between like cases. This stack's HSE06 barrier for holes from 4H-SiC into amorphous SiO₂, at its (0001) face, is 0.64 eV (23%) under the median of 4 laboratories' measurements, which span 1.1 eV. This stack's HSE06 barrier for electrons from the valence edge of 4H-SiC into amorphous SiO₂, at its (0001) face, is 0.72 eV (12%) under one laboratory's measurement. A 4×4 k-mesh moved r²SCAN's formation energies of seven defects by up to 0.03 eV (about 1%) in a stack on Si that is 12 Å wide, and a Si vacancy's by 0.18 eV (about 5%) in one of 11 Å. The search for forms had one round unless the method says two, and it can miss a lower one, above all in a glass. After one round, a harder search put some charge over 0.1 eV lower in r²SCAN in 18 of 70 random defects, by 0.55 eV on average (19% of those formation energies) and up to 1.3. After two, a third round did so in 8 of 50 others, by 0.47 eV on average (23% of those formation energies) and up to 1.0. A state with fewer than two unpaired electrons had our DFT code's light search for lower electronic states, and its standard one lowered none of 180 such states. In 139 defects, VASP's r²SCAN levels on the same structures differed by 0.02 eV on average (0.8% of the first layer's HSE06 gap).", "notes": ["The defect may have further levels in its own layer's wider gap, since a charge whose orbital lies in the bands of 4H-SiC can't be kept on it here.", "At a level outside the gap of 4H-SiC, one of the two charges would in time give its carrier to those bands. It stays at the defect here, since this thin cell's gap is wider or its own atoms hold it."], "conventions": "Edges, levels and orbitals count from each functional's own valence edge of 4H-SiC, where that layer comes nearest to the defect. A formation energy has the Fermi level there, and exchanges atoms with O₂ molecules. Atoms keep their numbers in the clean stack. The near atoms' places count from the defect's centre, with z across the layers. Each is at its periodic image nearest that, so a bond may cross the cell's edge. An IAO charge is an atom's charge in our DFT code's intrinsic atomic orbitals. A distortion includes any shift of whole layers against each other, which so small a cell can exaggerate.", "band_edges_eV": {"HSE06": {"4H-SiC": {"valence": 0.0, "conduction": 3.13}, "amorphous SiO₂": {"valence": -2.21, "conduction": 5.26}}, "HISS": {"4H-SiC": {"valence": 0.0, "conduction": 3.67}, "amorphous SiO₂": {"valence": -2.58, "conduction": 5.96}}, "TASK": {"4H-SiC": {"valence": 0.0, "conduction": 2.96}, "amorphous SiO₂": {"valence": -2.05, "conduction": 6.45}}, "r²SCAN": {"4H-SiC": {"valence": 0.0, "conduction": 2.6}, "amorphous SiO₂": {"valence": -1.79, "conduction": 4.57}}, "G₀W₀ from HSE06, in the bulk crystal, on HSE06's scale, with no like correction to the defect's levels": {"known_error": "G₀W₀'s edges aren't shown to be better than the hybrids'. It has no vertex terms or vibrations, its gap of Si is 1.41 eV, or 26% over the 1.12 measured at room temperature, and a start from r²SCAN made seven crystals' gaps 6 to 15% narrower.", "4H-SiC": {"valence": -0.68, "conduction": 3.01}}}, "lowest held charges as the Fermi level rises through the gap of 4H-SiC": {"HSE06": ["+2", "0"], "HISS": ["+2", "0"], "TASK": ["+2", "0"], "r²SCAN": ["+2", "0"]}, "charge_transition_levels": [{"charges": "+2/+1", "eV": {"HSE06": 0.66, "HISS": 0.88, "TASK": 0.23, "r²SCAN": 0.18}, "against 4H-SiC": {"in the gap": ["HSE06", "HISS", "TASK", "r²SCAN"]}, "in_HSE06": {"both_charges_can_be_the_lowest": false, "mass_weighted_distortion_angstrom_root_u": 1.8, "from the edges of 4H-SiC, eV": {"over_valence": 0.66, "under_conduction": 2.47}, "from the edges of amorphous SiO₂, eV": {"over_valence": 2.88, "under_conduction": 4.6}, "at the fixed atoms of charge +2": {"vertical_level_eV": 1.55, "relaxation_energy_eV": 0.89}, "at the fixed atoms of charge +1": {"vertical_level_eV": -0.15}, "eV in a cell of twice the area": 0.63}}, {"charges": "+2/0", "eV": {"HSE06": 0.56, "HISS": 0.85, "TASK": 0.17, "r²SCAN": 0.16}, "against 4H-SiC": {"in the gap": ["HSE06", "HISS", "TASK", "r²SCAN"]}, "in_HSE06": {"both_charges_can_be_the_lowest": true, "mass_weighted_distortion_angstrom_root_u": 5.8, "note": "The two charges differ in their bonds, so the distortion and any relaxation energy include that rebonding, which may have a barrier.", "from the edges of 4H-SiC, eV": {"over_valence": 0.56, "under_conduction": 2.58}, "from the edges of amorphous SiO₂, eV": {"over_valence": 2.77, "under_conduction": 4.7}, "eV in a cell of twice the area": 0.53}}, {"charges": "+1/0", "eV": {"HSE06": 0.45, "HISS": 0.83, "TASK": 0.12, "r²SCAN": 0.15}, "against 4H-SiC": {"in the gap": ["HSE06", "HISS", "TASK", "r²SCAN"]}, "in_HSE06": {"both_charges_can_be_the_lowest": false, "mass_weighted_distortion_angstrom_root_u": 4.3, "note": "The two charges differ in their bonds, so the distortion and any relaxation energy include that rebonding, which may have a barrier.", "from the edges of 4H-SiC, eV": {"over_valence": 0.45, "under_conduction": 2.69}, "from the edges of amorphous SiO₂, eV": {"over_valence": 2.66, "under_conduction": 4.81}, "at the fixed atoms of charge +1": {"vertical_level_eV": 2.23, "relaxation_energy_eV": 1.79}, "eV in a cell of twice the area": 0.42}}, {"charges": "0/−1", "eV": {"HSE06": 3.93, "HISS": 4.26, "TASK": 3.23, "r²SCAN": 3.18}, "against 4H-SiC": {"over the conduction edge": ["HSE06", "HISS", "TASK", "r²SCAN"]}, "in_HSE06": {"both_charges_can_be_the_lowest": false, "mass_weighted_distortion_angstrom_root_u": 3.8, "note": "The two charges differ in their bonds, so the distortion and any relaxation energy include that rebonding, which may have a barrier.", "from the edges of 4H-SiC, eV": {"over_valence": 3.93, "under_conduction": -0.79}, "from the edges of amorphous SiO₂, eV": {"over_valence": 6.14, "under_conduction": 1.33}, "at the fixed atoms of charge −1": {"vertical_level_eV": 1.09, "relaxation_energy_eV": 2.83}, "eV in a cell of twice the area": 3.91}}, {"charges": "0/−2", "eV": {"HSE06": 3.6, "HISS": 4.04, "TASK": 3.12, "r²SCAN": 3.03}, "against 4H-SiC": {"over the conduction edge": ["HSE06", "HISS", "TASK", "r²SCAN"]}, "in_HSE06": {"both_charges_can_be_the_lowest": true, "mass_weighted_distortion_angstrom_root_u": 6.1, "note": "The two charges differ in their bonds, so the distortion and any relaxation energy include that rebonding, which may have a barrier.", "from the edges of 4H-SiC, eV": {"over_valence": 3.6, "under_conduction": -0.47}, "from the edges of amorphous SiO₂, eV": {"over_valence": 5.81, "under_conduction": 1.66}, "eV in a cell of twice the area": 3.56}}, {"charges": "−1/−2", "eV": {"HSE06": 3.28, "HISS": 3.83, "TASK": 3.01, "r²SCAN": 2.88}, "against 4H-SiC": {"over the conduction edge": ["HSE06", "HISS", "TASK", "r²SCAN"]}, "in_HSE06": {"both_charges_can_be_the_lowest": false, "mass_weighted_distortion_angstrom_root_u": 3.3, "note": "The two charges differ in their bonds, so the distortion and any relaxation energy include that rebonding, which may have a barrier.", "from the edges of 4H-SiC, eV": {"over_valence": 3.28, "under_conduction": -0.14}, "from the edges of amorphous SiO₂, eV": {"over_valence": 5.49, "under_conduction": 1.98}, "at the fixed atoms of charge −2": {"vertical_level_eV": 1.65, "relaxation_energy_eV": 1.63}, "eV in a cell of twice the area": 3.2}}], "U = E(q+1) + E(q−1) − 2E(q), in eV, by q": {"+1": {"HSE06": -0.22, "HISS": -0.05, "TASK": -0.1, "r²SCAN": -0.03}, "0": {"HSE06": 3.48, "HISS": 3.43, "TASK": 3.11, "r²SCAN": 3.03}, "−1": {"HSE06": -0.65, "HISS": -0.43, "TASK": -0.22, "r²SCAN": -0.3}}, "charge_states": [{"charge": "+2", "formation_energy_eV": {"HSE06": -4.58, "HISS": -5.45, "r²SCAN": -3.91}, "in_HSE06": {"net_spin_moment_mu_B": 0, "atoms": [{"atom": "O283", "bonds_angstrom": {"C181": 1.253, "Si175": 1.871}, "bond_angles_degrees": [119.0], "iao_charge": -0.35}, {"atom": "Si175", "bonds_angstrom": {"C159": 1.847, "C160": 1.849, "C157": 1.859, "O283": 1.871}, "bond_angles_degrees": [89.4, 101.8, 110.7, 112.2, 115.1, 126.0], "iao_charge": 1.24, "iao_charge_in_the_clean_stack": 0.99}, {"atom": "C181", "bonds_angstrom": {"H182": 1.095, "O283": 1.253, "Si178": 1.965}, "bond_angles_degrees": [113.7, 113.9, 132.1], "iao_charge": 0.06, "iao_charge_in_the_clean_stack": -0.78}, {"atom": "Si176", "bonds_angstrom": {"C163": 1.788, "C158": 1.791, "C160": 1.805}, "bond_angles_degrees": [116.6, 118.0, 120.0], "iao_charge": 1.2, "iao_charge_in_the_clean_stack": 0.99}], "new_bonds_angstrom": {"Si175–O283": 1.87, "C181–O283": 1.25}, "broken_bonds_angstrom": {"Si175–C181": 2.71, "Si176–C181": 3.52}, "largest_move_of_a_host_atom_angstrom": {"within 5 Å": 1.52, "beyond": 0.12}, "localised_orbitals": [{"eV": 1.09, "spin": "both", "filling": 0.0, "share_on_the_near_atoms": 0.86, "largest_shares": {"C181": 0.44, "O283": 0.2, "H182": 0.07}}, {"eV": 1.64, "spin": "both", "filling": 0.0, "share_on_the_near_atoms": 0.57, "largest_shares": {"Si176": 0.36, "C181": 0.07}}], "included_correction_for_periodic_images_eV": 0.36, "near_atoms_angstrom": {"O283": [0.36, -0.16, 0.16], "C181": [1.22, 0.74, 0.23], "Si175": [-0.23, -0.72, -1.53], "H182": [1.57, 0.94, 1.25], "C160": [0.12, 0.97, -2.19], "Si178": [1.8, 1.42, -1.52], "O278": [-1.18, -1.66, 2.01], "O230": [-2.94, 0.3, 0.2], "C159": [1.02, -2.0, -1.96], "H191": [1.71, -1.79, 1.73], "C157": [-1.96, -1.24, -1.96], "Si176": [-1.16, 2.22, -1.91], "O244": [0.12, 0.36, 3.13], "Si200": [-0.02, -1.27, 3.06], "O279": [2.93, -1.76, 0.27], "Si166": [2.76, -1.56, -1.39], "O190": [1.38, -1.91, 2.62], "C158": [-2.86, 1.7, -2.15], "C163": [-0.71, 3.94, -2.12]}}, "change of HSE06's formation energy in a cell of twice the area, eV": 0.05, "higher_forms_without_the_electronic_search": {"r²SCAN": [{"eV_higher": 0.39, "net_spin_moment_mu_B": 0, "new_bonds_angstrom": {"Si175–O283": 1.84, "C181–O283": 1.27}, "broken_bonds_angstrom": {"Si175–C181": 2.66, "Si178–C181": 3.25}}]}}, {"charge": "+1", "formation_energy_eV": {"HSE06": -3.92, "HISS": -4.57, "r²SCAN": -3.73}, "in_HSE06": {"net_spin_moment_mu_B": 1, "atoms": [{"atom": "O283", "bonds_angstrom": {"C181": 1.367, "Si175": 1.707}, "bond_angles_degrees": [117.9], "iao_charge": -0.54}, {"atom": "C181", "bonds_angstrom": {"H182": 1.082, "O283": 1.367, "Si178": 1.874}, "bond_angles_degrees": [111.9, 112.6, 133.8], "iao_charge": -0.27, "iao_charge_in_the_clean_stack": -0.78}, {"atom": "Si175", "bonds_angstrom": {"O283": 1.707, "C160": 1.857, "C159": 1.869, "C157": 1.89}, "bond_angles_degrees": [93.6, 107.6, 108.5, 109.5, 112.3, 124.4], "iao_charge": 1.27, "iao_charge_in_the_clean_stack": 0.99}, {"atom": "Si176", "bonds_angstrom": {"C160": 1.8, "C163": 1.803, "C158": 1.813}, "bond_angles_degrees": [115.4, 117.0, 118.7], "iao_charge": 1.17, "iao_charge_in_the_clean_stack": 0.99}], "new_bonds_angstrom": {"Si175–O283": 1.71, "C181–O283": 1.37}, "broken_bonds_angstrom": {"Si175–C181": 2.64, "Si176–C181": 3.18}, "largest_move_of_a_host_atom_angstrom": {"within 5 Å": 1.17, "beyond": 0.08}, "hirshfeld_spins": {"C181": 0.52, "O283": 0.16}, "hyperfine_couplings_MHz": [{"atom": "C181", "isotope": "C-13", "isotropic": 76.5, "principal_values": [15.2, 17.2, 197.1]}, {"atom": "H182", "isotope": "H-1", "isotropic": -49.0, "principal_values": [-78.1, -47.7, -21.2]}, {"atom": "O283", "isotope": "O-17", "isotropic": -18.4, "principal_values": [-74.8, 9.3, 10.3]}, {"atom": "Si178", "isotope": "Si-29", "isotropic": 22.5, "principal_values": [18.4, 22.2, 26.8]}], "localised_orbitals": [{"eV": 0.19, "spin": "up", "filling": 1.0, "share_on_the_near_atoms": 0.86, "largest_shares": {"C181": 0.46, "O283": 0.19, "H182": 0.07}}, {"eV": 2.03, "spin": "down", "filling": 0.0, "share_on_the_near_atoms": 0.59, "largest_shares": {"Si176": 0.38, "C181": 0.07, "C163": 0.06, "C160": 0.06}}, {"eV": 2.13, "spin": "up", "filling": 0.0, "share_on_the_near_atoms": 0.58, "largest_shares": {"Si176": 0.4, "C181": 0.07}}], "included_correction_for_periodic_images_eV": 0.06, "near_atoms_angstrom": {"O283": [0.21, -0.15, 0.09], "C181": [1.0, 0.96, 0.19], "Si175": [-0.22, -0.7, -1.47], "H182": [1.21, 1.24, 1.21], "C160": [0.13, 0.95, -2.26], "Si178": [1.76, 1.42, -1.46], "O278": [-1.21, -1.66, 2.03], "H191": [1.72, -1.65, 1.7], "C159": [1.02, -2.0, -1.97], "O230": [-2.99, 0.28, 0.21], "C157": [-1.96, -1.25, -1.96], "Si176": [-1.11, 2.19, -1.85], "O244": [0.09, 0.36, 3.18], "Si200": [-0.02, -1.26, 3.04], "O279": [2.93, -1.75, 0.27], "Si166": [2.75, -1.54, -1.38], "O190": [1.38, -1.87, 2.57], "C158": [-2.83, 1.7, -2.13], "C163": [-0.7, 3.93, -2.12]}}, "change of HSE06's formation energy in a cell of twice the area, eV": 0.01}, {"charge": "0", "formation_energy_eV": {"HSE06": -3.47, "HISS": -3.74, "r²SCAN": -3.58}, "in_HSE06": {"net_spin_moment_mu_B": 0, "atoms": [{"atom": "O283", "bonds_angstrom": {"C181": 1.455, "Si175": 1.677}, "bond_angles_degrees": [112.3], "iao_charge": -0.64}, {"atom": "Si175", "bonds_angstrom": {"O283": 1.677, "C160": 1.839, "C159": 1.88, "C157": 1.894}, "bond_angles_degrees": [93.8, 109.1, 109.8, 110.5, 113.8, 118.8], "iao_charge": 1.26, "iao_charge_in_the_clean_stack": 0.99}, {"atom": "C181", "bonds_angstrom": {"H182": 1.084, "O283": 1.455, "Si178": 1.987, "Si176": 2.017}, "bond_angles_degrees": [83.9, 100.4, 104.6, 108.5, 126.8, 127.8], "iao_charge": -0.37, "iao_charge_in_the_clean_stack": -0.78}], "new_bonds_angstrom": {"Si175–O283": 1.68, "C181–O283": 1.46}, "broken_bonds_angstrom": {"Si175–C181": 2.6}, "largest_move_of_a_host_atom_angstrom": {"within 5 Å": 0.81, "beyond": 0.05}, "included_correction_for_periodic_images_eV": 0.0, "near_atoms_angstrom": {"O283": [0.0, 0.0, 0.0], "C181": [0.27, 1.43, -0.06], "Si175": [-0.24, -0.67, -1.52], "H182": [0.35, 1.81, 0.95], "C160": [0.14, 0.89, -2.4], "Si178": [1.66, 1.47, -1.49], "Si176": [-0.94, 2.11, -1.52], "O278": [-1.2, -1.66, 2.03], "H191": [1.75, -1.62, 1.69], "C159": [1.01, -2.0, -1.97], "C157": [-1.98, -1.26, -1.99], "O230": [-3.06, 0.23, 0.24], "O244": [0.1, 0.37, 3.17], "Si200": [0.0, -1.25, 3.02], "Si166": [2.73, -1.53, -1.37], "O279": [2.93, -1.76, 0.29], "O190": [1.4, -1.86, 2.55]}}, "change of HSE06's formation energy in a cell of twice the area, eV": -0.01, "higher_forms_without_the_electronic_search": {"r²SCAN": [{"eV_higher": 1.18, "net_spin_moment_mu_B": 0, "new_bonds_angstrom": {"Si176–H182": 1.49, "C181–O283": 1.17}, "broken_bonds_angstrom": {"Si176–C181": 3.21, "C181–H182": 2.66}}]}}, {"charge": "−1", "formation_energy_eV": {"HSE06": 0.46, "HISS": 0.51, "r²SCAN": -0.4}, "in_HSE06": {"net_spin_moment_mu_B": 1, "atoms": [{"atom": "O283", "bonds_angstrom": {"Si175": 1.562}, "iao_charge": -0.96}, {"atom": "C181", "bonds_angstrom": {"H182": 1.079, "Si176": 1.9, "Si178": 1.905}, "bond_angles_degrees": [87.2, 135.5, 137.1], "iao_charge": -0.65, "iao_charge_in_the_clean_stack": -0.78}, {"atom": "Si175", "bonds_angstrom": {"O283": 1.562, "C160": 1.888, "C159": 1.896, "C157": 1.941}, "bond_angles_degrees": [104.0, 105.2, 107.6, 108.0, 109.6, 121.8], "iao_charge": 1.27, "iao_charge_in_the_clean_stack": 0.99}], "new_bonds_angstrom": {"Si175–O283": 1.56}, "broken_bonds_angstrom": {"Si175–C181": 3.07}, "largest_move_of_a_host_atom_angstrom": {"within 5 Å": 1.13, "beyond": 0.09}, "hirshfeld_spins": {"C181": 0.6, "O283": 0.1}, "hyperfine_couplings_MHz": [{"atom": "C181", "isotope": "C-13", "isotropic": 96.1, "principal_values": [25.6, 28.7, 233.9]}, {"atom": "H182", "isotope": "H-1", "isotropic": -51.8, "principal_values": [-84.5, -53.4, -17.6]}, {"atom": "O283", "isotope": "O-17", "isotropic": -47.5, "principal_values": [-81.5, -31.0, -30.0]}, {"atom": "Si176", "isotope": "Si-29", "isotropic": 38.0, "principal_values": [33.2, 37.8, 42.9]}], "localised_orbitals": [{"eV": 0.22, "spin": "down", "filling": 1.0, "share_on_the_near_atoms": 0.82, "largest_shares": {"O283": 0.5, "C160": 0.09}}, {"eV": 0.23, "spin": "up", "filling": 1.0, "share_on_the_near_atoms": 0.6, "largest_shares": {"O283": 0.3, "C159": 0.09, "C157": 0.07}}, {"eV": 0.34, "spin": "down", "filling": 1.0, "share_on_the_near_atoms": 0.74, "largest_shares": {"O283": 0.43, "C159": 0.13}}, {"eV": 1.48, "spin": "up", "filling": 1.0, "share_on_the_near_atoms": 0.83, "largest_shares": {"C181": 0.45, "O283": 0.21}}], "included_correction_for_periodic_images_eV": 0.15, "near_atoms_angstrom": {"O283": [0.16, -0.59, 0.11], "Si175": [-0.19, -0.76, -1.41], "C181": [0.36, 1.96, -0.09], "H182": [0.39, 2.12, 0.98], "C160": [0.14, 0.86, -2.32], "H191": [1.43, -1.6, 1.47], "Si178": [1.63, 1.48, -1.42], "Si176": [-0.91, 2.14, -1.49], "O278": [-1.37, -1.59, 2.15], "C157": [-1.97, -1.27, -2.0], "C159": [1.04, -2.04, -2.06], "O230": [-3.08, 0.22, 0.24], "O244": [0.1, 0.39, 3.18], "Si200": [-0.05, -1.22, 2.98], "O190": [1.3, -1.85, 2.4], "Si166": [2.71, -1.53, -1.38], "O279": [2.94, -1.77, 0.25]}}, "change of HSE06's formation energy in a cell of twice the area, eV": -0.03}, {"charge": "−2", "formation_energy_eV": {"HSE06": 3.74, "HISS": 4.34, "r²SCAN": 2.48}, "in_HSE06": {"net_spin_moment_mu_B": 0, "atoms": [{"atom": "O283", "bonds_angstrom": {"Si175": 1.555}, "iao_charge": -1.0}, {"atom": "Si175", "bonds_angstrom": {"O283": 1.555, "C160": 1.889, "C159": 1.898, "C157": 1.951}, "bond_angles_degrees": [103.4, 105.8, 107.1, 107.6, 111.7, 120.6], "iao_charge": 1.28, "iao_charge_in_the_clean_stack": 0.99}, {"atom": "C181", "bonds_angstrom": {"H182": 1.079, "Si178": 1.876, "Si176": 1.885, "Si179": 2.112}, "bond_angles_degrees": [85.8, 86.6, 89.6, 112.8, 132.1, 133.1], "iao_charge": -0.92, "iao_charge_in_the_clean_stack": -0.78}], "new_bonds_angstrom": {"Si175–O283": 1.55, "Si179–C181": 2.11}, "broken_bonds_angstrom": {"Si175–C181": 3.4}, "largest_move_of_a_host_atom_angstrom": {"within 5 Å": 1.5, "beyond": 0.36}, "localised_orbitals": [{"eV": 0.67, "spin": "both", "filling": 1.0, "share_on_the_near_atoms": 0.57, "largest_shares": {"O283": 0.38, "C165": 0.08}}, {"eV": 0.76, "spin": "both", "filling": 1.0, "share_on_the_near_atoms": 0.68, "largest_shares": {"O283": 0.41, "C160": 0.06}}, {"eV": 1.01, "spin": "both", "filling": 1.0, "share_on_the_near_atoms": 0.45, "largest_shares": {"O283": 0.2, "C165": 0.14, "C159": 0.1, "C153": 0.05}}, {"eV": 1.97, "spin": "both", "filling": 1.0, "share_on_the_near_atoms": 0.6, "largest_shares": {"C181": 0.37, "O283": 0.08, "Si179": 0.07, "O277": 0.06}}], "included_correction_for_periodic_images_eV": 0.5, "near_atoms_angstrom": {"O283": [0.13, -0.65, 0.13], "Si175": [-0.18, -0.77, -1.39], "C181": [0.51, 2.35, -0.24], "C160": [0.15, 0.85, -2.3], "H191": [1.32, -1.58, 1.4], "Si178": [1.67, 1.47, -1.43], "H182": [0.54, 2.47, 0.83], "Si176": [-0.9, 2.14, -1.48], "O278": [-1.41, -1.57, 2.19], "C157": [-1.96, -1.28, -2.0], "C159": [1.04, -2.05, -2.07], "O230": [-3.09, 0.21, 0.24], "Si200": [-0.06, -1.19, 2.95], "O244": [0.09, 0.42, 3.17], "O190": [1.27, -1.81, 2.34], "Si166": [2.72, -1.56, -1.4], "O279": [2.96, -1.77, 0.24], "Si179": [0.97, 4.12, -1.29]}}, "change of HSE06's formation energy in a cell of twice the area, eV": -0.11}], "to_add_to_HSE06's_formation_energies_eV": {"with O from amorphous SiO₂ that is in equilibrium with the element Si": 4.29}, "agreement_of_the_functionals": {"formation_energies_of_one_sign": "4 of 5"}, "run_times": ["r²SCAN relaxation in our DFT code, 21 runs (282 to 283 atoms): 48 to 1,094 s each on 16 vCPUs (AMD EPYC, AMD EPYC 9755, Intel Xeon, Intel Xeon 6975P-C).", "search of the defect's forms with the learned potential PET-MAD, 2 runs (283 atoms): 518 to 768 s each on 16 vCPUs (AMD EPYC).", "r²SCAN single point with a search for lower states in our DFT code, 6 runs (282 to 283 atoms): 100 to 814 s each on 16 vCPUs (AMD EPYC, Intel Xeon).", "r²SCAN rough single points on the proposed forms in our DFT code, 3 runs (283 atoms): 97 to 104 s each on 16 vCPUs (AMD EPYC, AMD EPYC 9755, Intel Xeon 6975P-C).", "relaxations with a learned potential, and not DFT, 8 runs (283 atoms): 6 to 26 s each on one shared H100.", "r²SCAN relaxation in our DFT code, 5 runs (283 atoms): 11 to 29 s each on one H100.", "HSE06 relaxation in our DFT code, 7 runs (282 to 283 atoms): 221 to 1,215 s each on 16 vCPUs (AMD EPYC, AMD EPYC 9755, Intel Xeon 6975P-C, Intel Xeon Platinum 8488C).", "HSE06 single point with a search for lower states in our DFT code (282 atoms): 29 s on one H200.", "HSE06 single point with a search for lower states in our DFT code, 10 runs (283 atoms): 519 to 3,844 s each on 32 vCPUs (AMD EPYC, Intel Xeon).", "HISS single point with a search for lower states in our DFT code, 5 runs (283 atoms): 568 to 1,111 s each on 32 vCPUs (AMD EPYC, Intel Xeon).", "HISS single point with a search for lower states in our DFT code (282 atoms): 53 s on one H200.", "TASK single point with a search for lower states in our DFT code, 6 runs (282 to 283 atoms): 84 to 310 s each on 16 vCPUs (AMD EPYC, AMD EPYC 9755, Intel Xeon).", "HSE06 relaxation in our DFT code (564 atoms): 32 s on one H200.", "HSE06 relaxation in our DFT code, 5 runs (565 atoms): 29 to 68 s each on one H100."]}